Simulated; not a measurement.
{"formula": "La5AuGa4", "space_group": "P4/mmm", "property": "relaxed structure and formation energy", "method": {"name": "r²SCAN", "program": "dft", "known_error": "On alloys and other crystals with few anions or none in our tests, it missed measured formation enthalpies by 0.05 eV per atom and volumes by 1.5% on average. Its competing phases and elements may have used any of our builds. Put on one zero, their energies agreed within 0.13 meV per atom in nine of ten, but about one magnetic run in fifty ended in another state."}, "notes": ["The values with spin–orbit coupling rest on a further run, with no atom moved. All the others leave it out.", "The hull is built from a list of measured and predicted phases of these elements, in the same method. Most of those were relaxed by a learned potential and then loosely by DFT, which in a few left the potential's cell as it was.", "In our tests the cohesive energies of 22 transition metals missed by 0.4 eV per atom on average, and a compound carries its elements' errors in proportion.", "The states at the Fermi level are averaged over about 0.1 eV.", "A label such as La1 counts that element's sites, in the structure's order.", "The formation energy is relative to double hcp La, fcc Au and α-Ga.", "Our list of phases has no other structure of this formula, so none was compared."], "values": {"formation_energy_eV_per_atom": -0.66, "energy_above_hull_meV_per_atom": 72, "cohesive_energy_eV_per_atom": 4.1, "band_gap_eV": 0.0, "states_at_fermi_level_per_eV_per_atom": 0.68, "unenhanced_sommerfeld_coefficient_mJ_per_K2_per_mol_of_atoms": 1.6, "density_g_per_cm3": 7.25, "volume_Å3_per_atom": 26.81, "magnetic_order": "none", "formation_energy_with_spin_orbit_eV_per_atom": -0.663, "band_gap_with_spin_orbit_eV": 0.0, "states_at_fermi_level_with_spin_orbit_per_eV_per_atom": 0.67, "dimensions_of_bonding": 3, "is_polar": false, "nearest_neighbours_Å": {"La–Ga": 3.25, "La–Au": 3.28}, "neighbours": {"La1": "8 Ga at 3.25 Å and 6 La (4 at 3.75 and 2 at 3.79 Å)", "La2": "8 Ga at 3.27 Å and 6 La (4 at 3.75, 1 at 3.79 and 1 at 3.80 Å)", "La3": "4 Ga at 3.26 Å, 4 Au at 3.28 Å and 6 La (4 at 3.75, 1 at 3.80 and 1 at 3.87 Å)", "Au": "8 La at 3.28 Å", "Ga1": "8 La (4 at 3.25 and 4 at 3.27 Å)", "Ga2": "8 La (4 at 3.26 and 4 at 3.27 Å)"}, "shortest_distances_of_other_pairs_Å": {"Au–Au": 3.75, "Ga–Ga": 3.75, "Au–Ga": 3.82}, "lowest_mixture_of_other_formulas": [{"formula": "LaGa", "space_group": "Cmcm", "share_of_atoms": 0.8, "formation_energy_eV_per_atom": -0.69, "structure_is_from": "the Materials Project"}, {"formula": "LaAu", "space_group": "Cmcm", "share_of_atoms": 0.2, "formation_energy_eV_per_atom": -0.9, "structure_is_from": "the Materials Project"}], "energy_above_that_mixture_meV_per_atom": 72}, "structure": {"cell": {"a": 3.752, "c": 19.048}, "sites": [["La", "1a", 0, 0, 0], ["La", "2g", 0, 0, 0.1992], ["La", "2g", 0, 0, 0.3985], ["Au", "1d", 0.5, 0.5, 0.5], ["Ga", "2h", 0.5, 0.5, 0.0987], ["Ga", "2h", 0.5, 0.5, 0.2994]], "relaxed_in": "r²SCAN", "before_relaxation": {"source": "a calculated one from the Alexandria database", "space_group": "P4/mmm", "cell": {"a": 3.761, "c": 18.98}, "sites": [["La", "1a", 0, 0, 0], ["La", "2g", 0, 0, 0.1987], ["La", "2g", 0, 0, 0.3971], ["Au", "1d", 0.5, 0.5, 0.5], ["Ga", "2h", 0.5, 0.5, 0.0992], ["Ga", "2h", 0.5, 0.5, 0.2984]]}}, "notes_on_the_results": {"notes": ["DFT reaches this structure both by itself and after a learned potential has taken the relaxation's first steps. No distortion of lower symmetry was looked for, except any that an order of spins or orbitals brings, so the crystal may be unstable against one.", "No lower state came from starting with parallel or opposed spins."]}, "run_times": {"relaxation_and_ground_state": ["The learned potential PET-MAD, first guess at the structure, which DFT may not use (10 atoms): 11 s on 4 vCPUs (Intel Xeon).", "r²SCAN single point, 11 runs (10 atoms): from 14 s (162 k-points, light settings) to 35 s (128 k-points, spin-polarised, light settings) on 4 vCPUs (AMD EPYC), summing to 4.2 min.", "r²SCAN single point, 4 runs (20 atoms, spin-polarised, light settings): from 14 s (64 k-points) to 27 s (98 k-points) on 16 vCPUs (AMD EPYC), summing to 84 s.", "r²SCAN relaxation, 2 runs (10 atoms, 144 k-points): 10 s (2 steps) and 18 s (8 steps) on 16 vCPUs (AMD EPYC).", "r²SCAN relaxation (10 atoms, 50 k-points, 4 steps): 15 s on 4 vCPUs (AMD EPYC).", "r²SCAN single point with band energies (10 atoms, 162 k-points, bands at 100 k-points): 14 s on 16 vCPUs (AMD EPYC).", "r²SCAN single point with density of states (10 atoms, 98 k-points, 784-point k-mesh for the density of states): 29 s on 4 vCPUs (AMD EPYC).", "r²SCAN+SOC single point with density of states (10 atoms, 98 k-points, 784-point k-mesh for the density of states): 33 s on 16 vCPUs (AMD EPYC).", "Together these used 63 vCPU-minutes."]}}